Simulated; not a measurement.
{"formula": "C20H12B2Br2", "space_group": "P2_1/c", "property": "refractive index and optical absorption", "method": {"name": "r²SCAN+rVV10 by independent particles, moved to HSE06's gap, without excitons, local fields, phonons or spin–orbit coupling", "program": "dft", "known_error": "In our tests on three crystals of molecules or rare-gas atoms the refractive index was 6 to 9% too high, partly because their relaxed cells are denser than the measured ones."}, "notes": ["Local fields, which are strong in a molecule or a molecular ion, would lower the index most along its bonds, and can halve the birefringence.", "The onsets rest on HSE06's gap, which is too narrow in such crystals, and leave out excitons, which lower a real edge and so take back much of that error, or reverse it. In our two tests, that gap lay 0.3 and 0.4 eV above the measured edge of absorption.", "Coordinates of k are in the reciprocal axes of the conventional cell.", "The remaining notes are on the crystal's structure and ground state.", "In a crystal of molecules, the gap in r²SCAN+rVV10 was typically 35 to 45% narrower than by G₀W₀ in our tests."], "values": {"refractive_index_at_long_wavelengths": 2.11, "electronic_permittivity": 4.44, "refractive_index_at_589_nm": 2.37, "refractive_index_at_589_nm_by_polarisation": {"at 21° from a": 1.85, "along b": 2.37, "at 24° from c": 2.78}, "birefringence_at_long_wavelengths": 0.619, "birefringence_at_589_nm": 0.936, "abbe_number": 3.2, "onset_of_direct_absorption_at_1_per_μm_eV": 2.81, "onset_above_band_gap_eV": 0.22, "onset_of_direct_absorption_at_10_per_μm_eV": 2.81, "direct_absorption_at_589_nm_per_μm": 0, "efficiency_of_an_ideal_solar_cell_0.5_μm_thick_by_direct_absorption_percent": 6.2}, "structure": {"cell": {"a": 3.881, "b": 18.801, "c": 10.548, "beta": 92.49}, "sites": [["C", "4e", 0.045, 0.1361, 0.2742], ["C", "4e", 0.0641, 0.094, 0.0552], ["C", "4e", 0.1157, 0.6533, 0.4855], ["C", "4e", 0.1391, 0.6964, 0.2706], ["C", "4e", 0.1339, 0.1259, 0.4041], ["C", "4e", 0.1457, 0.0835, 0.1855], ["C", "4e", 0.2191, 0.7047, 0.3979], ["C", "4e", 0.3094, 0.0663, 0.4486], ["C", "4e", 0.3227, 0.0226, 0.2315], ["C", "4e", 0.4036, 0.0121, 0.3591], ["H", "4e", 0.059, 0.1666, 0.4706], ["H", "4e", 0.1473, 0.0549, 0.9872], ["H", "4e", 0.1815, 0.6599, 0.5857], ["H", "4e", 0.2191, 0.7359, 0.2029], ["H", "4e", 0.3654, 0.7509, 0.4306], ["H", "4e", 0.3941, 0.5175, 0.6632], ["B", "4e", 0.4082, 0.0549, 0.5903], ["Br", "4e", 0.2974, 0.13, 0.7098]], "relaxed_in": "r²SCAN+rVV10", "starting_structure": "a measured one from the Crystallography Open Database"}, "ground_state": {"method": "r²SCAN+rVV10", "program": "dft", "energy_above_hull_meV_per_atom": 128, "magnetic_order": "none"}, "notes_on_the_results": {"notes": ["Every transition is moved up by 0.53 eV, which makes the least direct gap 2.81 eV, as in HSE06. The band gap in HSE06 is 2.59 eV, and without phonons nothing is absorbed between the two.", "The transition across r²SCAN+rVV10's least direct gap, at the zone-boundary point k = (0, 0, 0.5), is allowed: its Kane energy 2|p|²/m is 1.54 eV, as a mean over polarisations. Several states lie at each end, and the Kane energy is summed over those at one end.", "The polarisations' onsets lie close together: their spread, from where one reaches 1 per μm to where all do, is 0.02 eV.", "Up to 10 eV, the mean ε₂, smoothed by 0.1 eV, has 7 peaks, of which the lowest in energy and the most prominent are 11 at 2.9 eV, 11 at 4.0 eV, 2.8 at 5.1 eV and 3.4 at 5.6 eV.", "Sunlight (AM1.5G) offers 5.2 mA/cm² above the band gap of 2.59 eV, of which a film 500 nm thick on a mirror, with no reflection at its front, absorbs 2.9 by direct transitions. With only the radiative loss of a perfect absorber with that gap, a film's efficiency would be 6.2%."]}, "run_times": {"this_property": ["HSE06 single point with band energies (72 atoms, 12 k-points, bands at 4 k-points): 33 s on 32 vCPUs (Intel Xeon).", "r²SCAN+rVV10 single point with independent-particle optics (72 atoms, 20 k-points, 10-point k-mesh for the optics, 293 bands, k·p interpolation between the k-points): 40 s on 16 vCPUs (AMD EPYC).", "r²SCAN+rVV10 single point with independent-particle optics (72 atoms, 20 k-points, 1 k-point for the optics, 95 empty bands): 32 s on 16 vCPUs (Intel Xeon).", "Together these used 37 vCPU-minutes."]}}